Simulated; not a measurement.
{"formula": "C21H15N3O", "space_group": "P-1", "property": "Bader charges", "method": {"name": "r²SCAN+rVV10, with Bader's analysis of the density", "program": "our DFT code", "known_error": "In our tests on over 100 crystals, our DFT code's and VASP's mean charges of an element differed by 0.01 e in the median, and by about 0.3 e at most, in perchlorates, where our DFT code's match a calculation with all the electrons."}, "notes": ["Sites are numbered by element in the order of the structure's list, and are given only where an element's atoms differ by 0.05 e or more.", "A Bader charge is not an oxidation state: in a salt it's usually smaller, and in an alloy it also counts how the atoms share the space.", "Our own script averages the atoms' charges, and gives any maximum of the density on a bond between two like atoms of a non-metal or metalloid to those atoms.", "The remaining notes are on the crystal's structure and ground state.", "In a crystal of molecules, the gap in r²SCAN+rVV10 was typically 35 to 45% narrower than by G₀W₀ in our tests."], "structure": {"cell": {"a": 5.912, "b": 10.843, "c": 12.153, "alpha": 78.02, "beta": 78.02, "gamma": 86.17}, "sites": [["C", "2i", 0.0125, 0.157, 0.2922], ["C", "2i", 0.0482, 0.323, 0.7474], ["C", "2i", 0.0517, 0.6812, 0.1328], ["C", "2i", 0.0605, 0.2186, 0.0544], ["C", "2i", 0.1309, 0.848, 0.8786], ["C", "2i", 0.1441, 0.1594, 0.463], ["C", "2i", 0.155, 0.8788, 0.7604], ["C", "2i", 0.2038, 0.224, 0.2255], ["C", "2i", 0.227, 0.2542, 0.1068], ["C", "2i", 0.251, 0.5517, 0.2997], ["C", "2i", 0.2576, 0.2473, 0.7437], ["C", "2i", 0.2784, 0.2029, 0.859], ["C", "2i", 0.321, 0.5664, 0.767], ["C", "2i", 0.3503, 0.5589, 0.1803], ["C", "2i", 0.3694, 0.4817, 0.3831], ["C", "2i", 0.3715, 0.9068, 0.2017], ["C", "2i", 0.391, 0.865, 0.3164], ["C", "2i", 0.4258, 0.2138, 0.6557], ["C", "2i", 0.42, 0.5756, 0.6497], ["C", "2i", 0.4344, 0.502, 0.8502], ["C", "2i", 0.4645, 0.1274, 0.8873], ["H", "2i", 0.0927, 0.119, 0.5537], ["H", "2i", 0.1468, 0.2621, 0.4503], ["H", "2i", 0.1535, 0.6105, 0.792], ["H", "2i", 0.2601, 0.8763, 0.9192], ["H", "2i", 0.2242, 0.966, 0.1817], ["H", "2i", 0.302, 0.9317, 0.708], ["H", "2i", 0.2612, 0.8931, 0.3842], ["H", "2i", 0.2876, 0.4756, 0.4726], ["H", "2i", 0.3165, 0.1222, 0.4308], ["H", "2i", 0.3349, 0.254, 0.2638], ["H", "2i", 0.3774, 0.3049, 0.0552], ["H", "2i", 0.3271, 0.6274, 0.5856], ["H", "2i", 0.3601, 0.4981, 0.9401], ["H", "2i", 0.4139, 0.2496, 0.567], ["H", "2i", 0.4814, 0.0977, 0.9759], ["O", "2i", 0.0236, 0.8779, 0.5918], ["N", "2i", 0.0481, 0.6123, 0.3352], ["N", "2i", 0.091, 0.246, 0.9329], ["N", "2i", 0.2448, 0.6244, 0.0952]], "relaxed_in": "r²SCAN+rVV10", "starting_structure": "a measured one from the Crystallography Open Database"}, "values": {"mean_charges_e": {"C": 0.2, "H": 0.07, "O": -1.16, "N": -1.31}, "charges_of_unlike_sites_e": {"C1": 0.51, "C2": 0.67, "C3": 1.12, "C4": 0.36, "C5": -0.01, "C6": 0.45, "C7": -0.02, "C8": -0.03, "C9": -0.03, "C10": 0.5, "C11": 0.0, "C12": 0.35, "C13": -0.04, "C14": 0.48, "C15": -0.05, "C16": -0.04, "C17": -0.03, "C18": -0.02, "C19": -0.05, "C20": -0.04, "C21": -0.01, "H1": 0.06, "H2": 0.05, "H3": 0.07, "H4": 0.07, "H5": 0.06, "H6": 0.07, "H7": 0.06, "H8": 0.09, "H9": 0.03, "H10": 0.08, "H11": 0.1, "H12": 0.05, "H13": 0.09, "H14": 0.06, "H15": 0.06, "N1": -1.26, "N2": -1.36, "N3": -1.3}, "mean_basin_volumes_Å3": {"C": 10.0, "H": 6.4, "O": 14.4, "N": 14.9}}, "ground_state": {"method": "r²SCAN+rVV10", "program": "our DFT code", "energy_above_hull_meV_per_atom": 205, "magnetic_order": "none"}, "run_times": {"this_property": ["Our DFT code, r²SCAN+rVV10 single point with Bader charges (80 atoms, 63 k-points): 94 s on 16 vCPUs (Intel Xeon)."]}}